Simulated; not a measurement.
{"formula": "GeO2", "space_group": "C222_1", "property": "Bader charges", "method": {"name": "r²SCAN, with Bader's analysis of the density", "program": "our DFT code", "known_error": "In our tests on over 100 crystals, our DFT code's and VASP's mean charges of an element differed by 0.01 e in the median, and by about 0.3 e at most, in perchlorates, where our DFT code's match a calculation with all the electrons."}, "notes": ["Sites are numbered by element in the order of the structure's list, and are given only where an element's atoms differ by 0.05 e or more.", "A Bader charge is not an oxidation state: in a salt it's usually smaller, and in an alloy it also counts how the atoms share the space.", "Our own script averages the atoms' charges, and gives any maximum of the density on a bond between two like atoms of a non-metal or metalloid to those atoms.", "The remaining notes are on the crystal's structure and ground state.", "The gap in r²SCAN is typically 20 to 30% too narrow, by our tests."], "structure": {"cell": {"a": 5.017, "b": 9.028, "c": 8.578}, "sites": [["Ge", "8c", 0.1165, 0.1622, 0.4367], ["O", "4a", 0.7284, 0, 0], ["O", "4b", 0, 0.1375, 0.25], ["O", "8c", 0.1443, 0.1981, 0.9338]], "relaxed_in": "r²SCAN", "starting_structure": "a calculated one from the Alexandria database"}, "values": {"mean_charges_e": {"Ge": 2.57, "O": -1.29}, "charges_of_unlike_sites_e": {"O1": -1.27, "O2": -1.33, "O3": -1.27}, "mean_basin_volumes_Å3": {"Ge": 7.8, "O": 18.9}}, "ground_state": {"method": "r²SCAN", "program": "our DFT code", "energy_above_hull_meV_per_atom": 100, "magnetic_order": "none"}, "notes_on_the_results": {"notes": ["The basins leave out 6% of the cell, where the density is under 0.001 electrons per bohr³.", "The remaining notes are on the crystal's structure and ground state.", "The crystal lies 100 meV per atom above another structure of this formula, one from the Materials Project in space group P4_2/mnm."]}, "run_times": {"this_property": ["Our DFT code, r²SCAN single point with Bader charges (12 atoms, 240 k-points): 19 s on 4 vCPUs (AMD EPYC)."]}}